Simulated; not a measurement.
{"formula": "VZn5", "space_group": "Cmmm", "property": "magnetic ground state among collinear orders", "method": {"name": "r²SCAN", "program": "dft", "known_error": "On metals of V to Ni other than oxides and halides in our tests, it told rightly whether a magnet has a net moment or is an antiferromagnet in 82 of 96, made strong magnets' net moments 14% too large on average, and gave moments to 13 of 22 that have no magnetic order. Its competing phases and elements may have used any of our builds. Put on one zero, their energies agreed within 0.13 meV per atom in nine of ten, but about one magnetic run in fifty ended in another state."}, "notes": ["The moments are spins alone, and a site's is that within a sphere whose radius is about 0.4 of its atom's shortest bond.", "Plain r²SCAN's moments in the antiferromagnetic metals that we tested were about right where the measured ones are large, but 1 to 2 μB too high where those are about 2 μB or less. Plain r²SCAN also gives moments, small or large, to many metals that have no magnetic order."], "caution": "Some of these results are doubtful; see the notes after them.", "structure": {"cell": {"a": 3.866, "b": 11.047, "c": 3.946}, "sites": [["V", "2a", 0, 0, 0], ["Zn", "2c", 0.5, 0, 0.5], ["Zn", "4i", 0, 0.3272, 0], ["Zn", "4j", 0, 0.1648, 0.5]], "relaxed_in": "r²SCAN", "starting_structure": "a calculated one from the Alexandria database"}, "values": {"magnetic_order": "antiferromagnetic", "kind_of_order_is_decided_in_this_method": true, "net_moment_μB_per_formula_unit": 0.0, "site_moments_μB": {"V": [1.91, -1.91]}, "list_of_orders": [{"order": "the ground state's order (spins opposed in none of the V–V pairs at 3.82 Å, all at 3.90 Å and all at 5.90 Å)", "energy_meV_per_magnetic_atom": -93}, {"order": "spins opposed in all of the V–V pairs at 3.82 Å, none at 3.90 Å and half at 5.90 Å", "energy_meV_per_magnetic_atom": -49}, {"order": "spins opposed in none of the V–V pairs at 3.82 Å, all at 3.90 Å and none at 5.90 Å (1.1 μB on V)", "energy_meV_per_magnetic_atom": -5.9}, {"order": "spins opposed in all of the V–V pairs at 3.82 Å, all at 3.90 Å and half at 5.90 Å (1.3 μB on V)", "energy_meV_per_magnetic_atom": -4.4}, {"order": "parallel spins (1.1 μB on V)", "energy_meV_per_magnetic_atom": 0}]}, "ground_state": {"method": "r²SCAN", "program": "dft", "energy_above_hull_meV_per_atom": 24}, "notes_on_the_results": {"notes": ["By their coarse meshes of k-points, the list's energies can be several meV off.", "Spins are parallel out to 3.87 Å, and opposed in all of the V–V pairs at 3.95 Å and in all at 5.52 Å.", "This is the lowest state found from eight collinear starts. The list's distances and energies, per V, are from rougher runs with fewer k-points, on the structure relaxed from parallel spins. With the two compared states relaxed and with the full k-points, this state lies 102 meV per V below parallel spins. The list leaves out further states, from +22 up."]}}